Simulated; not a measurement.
{"formula": "Ti2Ge", "space_group": "P-62m", "property": "electric field gradients and quadrupole couplings", "method": {"name": "r²SCAN", "program": "dft", "known_error": "In our tests on 74 crystals, 83 quadrupole couplings of various elements lay typically 10% from the measured ones, and within 25% four times in five, though small ones can be far off."}, "notes": ["The gradients are for atoms at rest. Vzz is the tensor's principal value of largest size. A coupling is the size of eQVzz/h, for the isotope's tabulated quadrupole moment Q (Stone, IAEA, INDC(NDS)-0833, 2021). A site's number counts its element's sites in the structure's order."], "caution": "Some of these results are doubtful; see the notes after them.", "structure": {"cell": {"a": 6.928, "c": 3.517}, "sites": [["Ti", "3f", 0.4032, 0, 0], ["Ti", "3g", 0.7411, 0, 0.5], ["Ge", "1a", 0, 0, 0], ["Ge", "2d", "1/3", "2/3", 0.5]], "relaxed_in": "r²SCAN", "starting_structure": "a calculated one from the Alexandria database"}, "values": {"sites": {"Ti1": {"Vzz_1e21_V_per_m2": 2.22, "asymmetry": 0.76, "Vzz_axis": "at right angles to c", "isotope": "49Ti", "quadrupole_coupling_size_MHz": 13.2, "highest_NQR_line_MHz": 2.66}, "Ti2": {"Vzz_1e21_V_per_m2": -1.46, "asymmetry": 0.42, "Vzz_axis": "at right angles to c", "isotope": "49Ti", "quadrupole_coupling_size_MHz": 8.7, "highest_NQR_line_MHz": 1.83}, "Ge1": {"Vzz_1e21_V_per_m2": -4.22, "asymmetry": 0.0, "isotope": "73Ge", "quadrupole_coupling_size_MHz": 20.0, "highest_NQR_line_MHz": 3.33}, "Ge2": {"Vzz_1e21_V_per_m2": 8.03, "asymmetry": 0.0, "isotope": "73Ge", "quadrupole_coupling_size_MHz": 38.0, "highest_NQR_line_MHz": 6.34}}}, "ground_state": {"method": "r²SCAN", "program": "dft", "energy_above_hull_meV_per_atom": 0, "magnetic_order": "none"}, "notes_on_the_results": {"notes": ["At Ge1 and Ge2, a coarser mesh of k-points may change the gradient by up to a quarter, or by 0.04 × 10²¹ V/m² where it is small."]}, "run_times": {"this_property": ["r²SCAN single point with electric field gradients (9 atoms, 3,312 k-points): 16 s on 16 vCPUs (AMD EPYC).", "r²SCAN single point with electric field gradients (9 atoms, 1,458 k-points): 22 s on 4 vCPUs (AMD EPYC).", "Together these used 5.7 vCPU-minutes."]}}